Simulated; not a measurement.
{"formula": "HfCo6P4", "space_group": "P-6m2", "property": "magnetic moments under pressure", "method": {"name": "r²SCAN, from cells of slightly less and more volume with the shape and atoms relaxed, at 0 K", "program": "dft", "known_error": "In our tests of r²SCAN on three strongly magnetic metals, the net moment's fall with pressure was within 12% of the measured one in two of them, but three times too small in YFe₂, and in 29 crystals whose d ln m/d ln V was 1 or more, another meta-GGA found no magnetic order in half, and typically differed by a factor of two in the rest."}, "notes": ["The values leave out spin–orbit coupling.", "The remaining notes are on the crystal's structure and ground state.", "r²SCAN puts the magnetic metals Cr, Fe and Co too low in energy beside many of their compounds, so one that has been made can seem unstable, most of all where that element is among its competing phases.", "r²SCAN can give a metal moments that are too large, or that the real one lacks, and can choose the wrong order."], "caution": "Some of these results are doubtful; see the notes after them.", "structure": {"cell": {"a": 6.46, "c": 3.451}, "sites": [["Hf", "1a", 0, 0, 0], ["Co", "3j", 0.5337, 0.4663, 0], ["Co", "3k", 0.1993, 0.8007, 0.5], ["P", "1c", "1/3", "2/3", 0], ["P", "3k", 0.812, 0.188, 0.5]], "relaxed_in": "r²SCAN", "starting_structure": "a calculated one, made by putting other elements into a structure from the Materials Project or the Crystallography Open Database and relaxing it with the learned potential PET-OMat"}, "values": {"log_moment_slope_with_log_volume": null, "hydrostatic_bulk_modulus_GPa": 225}, "ground_state": {"method": "r²SCAN", "program": "dft", "energy_above_hull_meV_per_atom": 41, "magnetic_order": "ferromagnetic"}, "notes_on_the_results": {"notes": ["With 2% less and more volume (steps of 0.02 in ln V), and the shape and atoms relaxed, in the same magnetic order, the pressure changes by +4.67 and −4.33 GPa, which is a bulk modulus of 225 GPa. Each 1% of volume changes a by 0.34% and c by 0.33%.", "The integral of the spin density's size, which is 0.44 μB per atom, changes by −4.08% when squeezed and by +2.27% when stretched. Those make no single slope, as where the spin state changes. The squeezed side alone gives a d ln m/d ln V of 2.04 and the stretched side 1.13, and neither counts as a result."]}, "run_times": {"this_property": ["r²SCAN relaxation in a fixed cell, 5 runs (11 atoms, 896 k-points, spin-polarised): from 23 s (2 steps) to 40 s (4 steps) on 16 vCPUs, summing to 2.7 min."]}}